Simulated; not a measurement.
{"formula": "Rb3Cu2F6", "space_group": "I4/mmm", "property": "electric field gradients and quadrupole couplings", "method": {"name": "r²SCAN+U (U = 3 eV on Cu)", "program": "dft", "known_error": "In our tests on 74 crystals, none a known magnet or with a U, 83 quadrupole couplings lay typically 10% from the measured ones, but small ones can be far off, and in four salts with nearly degenerate d orbitals Fe's Mössbauer splittings were mostly 1.6 to 3 times too large."}, "notes": ["The gradients are for atoms at rest. Vzz is the tensor's principal value of largest size. A coupling is the size of eQVzz/h, for the isotope's tabulated quadrupole moment Q (Stone, IAEA, INDC(NDS)-0833, 2021). A site's number counts its element's sites in the structure's order.", "The gradients are those of the magnetic state, whose order, uneven filling of the orbitals or slight distortion can give a site a gradient or an asymmetry that the structure's symmetry forbids. Where it makes a site's atoms differ, the largest is given. An NQR line leaves out the hyperfine field of that order, which would split it.", "The remaining notes are on the crystal's structure and ground state.", "r²SCAN+U can choose the wrong magnetic order, or give one to a crystal that really has none."], "caution": "The crystal's structure or ground state is in some doubt; see the notes after the results.", "values": {"sites": {"Rb1": {"Vzz_1e21_V_per_m2": -8.45, "asymmetry": 0.0, "isotope": "87Rb", "quadrupole_coupling_size_MHz": 27.3, "highest_NQR_line_MHz": 13.6}, "Rb2": {"Vzz_1e21_V_per_m2": 0.41, "asymmetry": 0.0, "isotope": "87Rb", "quadrupole_coupling_size_MHz": 1.33, "highest_NQR_line_MHz": 0.665}, "Cu": {"Vzz_1e21_V_per_m2": -10.4, "asymmetry": 0.0, "Vzz_axis": "along c (towards a neighbouring F)", "isotope": "63Cu", "quadrupole_coupling_size_MHz": 55.1, "highest_NQR_line_MHz": 27.5}, "F1": {"Vzz_1e21_V_per_m2": 4.17, "asymmetry": 0.0}, "F2": {"Vzz_1e21_V_per_m2": 11.6, "asymmetry": 0.2}}}, "structure": {"cell": {"a": 4.037, "c": 22.687}, "sites": [["Rb", "2a", 0, 0, 0], ["Rb", "4e", 0, 0, 0.1845], ["Cu", "4e", 0, 0, 0.4007], ["F", "4e", 0, 0, 0.3082], ["F", "8g", 0, 0.5, 0.0867]], "relaxed_in": "r²SCAN+U (U = 3 eV on Cu)", "starting_structure": "a calculated one from the Alexandria database"}, "ground_state": {"method": "r²SCAN+U", "program": "dft", "energy_above_hull_meV_per_atom": 94, "magnetic_order": "ferromagnetic", "kind_of_order_is_decided_in_this_method": false}, "notes_on_the_results": {"notes": ["By Löwdin's projections, Cu's d orbitals hold 9.55 electrons, and dxy + dx²−y² − (dxz + dyz)/2 − dz² is −0.38, with z along the axis of Vzz. These counts move charge from anions to cations, so they compare only between sites with like neighbours, and to about 0.03 electron. A positive imbalance makes Vzz more positive, but uneven p orbitals, which aren't counted, often outweigh it.", "At Rb1, Rb2, F1 and F2, a coarser mesh of k-points may change the gradient by up to a quarter, or by 0.04 × 10²¹ V/m² where it is small.", "The remaining notes are on the crystal's structure and ground state.", "The lowest calculated mixture of competing phases rests on the fitted energy of Cu, with which that metal's compounds are usually off by 0.1 eV for each of its atoms, and seldom by over 0.3. Alloys and other metal-rich compounds of Cu are left out in r²SCAN+U, and one of them might lower the mixture.", "The magnetic order is undecided, since the lowest states are too close to rank with confidence.", "The Cu ions lie on a symmetry axis and, by a rough count from the net moment, may have their d level partly filled, and no run started from a Jahn–Teller distortion that alternates from ion to ion. So r²SCAN+U could have missed a gap that needs such a distortion, or an order of the orbitals or charges.", "The electrons with a U may settle in several states, and this is the lowest that a search found in this cell.", "The crystal comes out as a metal with its U, which suits insulators: a U favours moments, and an order of charges or orbitals that would open a gap can be missed."]}, "run_times": {"this_property": ["r²SCAN+U single point with electric field gradients, 2 runs (11 atoms, spin-polarised): 32 s (576 k-points) and 55 s (1,024 k-points) on 16 vCPUs (Intel Xeon).", "r²SCAN+U single point (11 atoms, 576 k-points, spin-polarised): 12 s on 16 vCPUs (AMD EPYC).", "Together these used 26 vCPU-minutes."]}}